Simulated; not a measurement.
{"material": "amorphous Ge₂₅Sb₁₄Ga₆Se₅₅", "nominal_atomic_percent": {"Ga": 6.0, "Ge": 25.0, "Sb": 14.0, "Se": 55.0}, "how_its_cells_were_made": "A learned potential (a NEP) cooled 6 melts of about 100 atoms (starting temperature 1200 K) at 0.7 K/ps, under 0.3 GPa, and another, PET-MAD, annealed them. VASP, in r²SCAN+rVV10 without spin, then relaxed each glass's atoms and volume at 0 K. The melts were cooled under a load, which was chosen to bring six trial glasses near their measured densities. So fast a quench leaves more disorder than a real glass has, and the composition may really crystallise or unmix.", "cell": "Number 3 of 6. One cell's values scatter about the glass's.", "atoms_in_the_cell": {"Ga": 6, "Ge": 25, "Sb": 14, "Se": 55}, "structure": {"method": "A learned potential's quench, last relaxed in r²SCAN+rVV10 by our DFT code.", "cubic_cell_side_angstrom": 14.114, "positions_angstrom": {"Ga": [[6.98, 7.49, 8.38], [13.17, 0.36, 0.81], [7.21, 8.43, 0.75], [6.53, 0.57, 4.27], [3.51, 7.78, 7.01], [9.8, 12.94, 2.11]], "Ge": [[4.14, 5.14, 9.28], [10.26, 6.88, 8.47], [0.86, 12.68, 3.35], [12.8, 3.18, 3.16], [12.75, 7.68, 1.0], [12.61, 4.79, 12.96], [10.09, 9.91, 0.22], [9.61, 1.55, 4.53], [13.96, 8.09, 7.5], [4.16, 6.59, 2.5], [4.78, 3.22, 2.37], [10.37, 3.02, 0.69], [11.13, 3.67, 9.86], [12.57, 11.05, 9.04], [0.39, 13.22, 11.63], [1.7, 5.69, 2.31], [7.11, 10.83, 3.83], [6.77, 0.12, 10.14], [4.05, 5.57, 5.79], [10.46, 8.98, 2.56], [2.64, 1.79, 10.02], [13.76, 11.15, 0.18], [4.92, 11.52, 11.56], [8.9, 11.71, 8.03], [4.36, 0.11, 9.22]], "Sb": [[11.96, 5.19, 5.7], [13.97, 8.92, 10.1], [12.71, 11.14, 6.23], [3.77, 10.58, 1.25], [5.41, 1.89, 13.25], [3.76, 12.83, 13.56], [13.02, 10.84, 3.01], [7.86, 3.96, 8.53], [1.57, 2.44, 5.94], [2.38, 12.51, 6.52], [13.4, 4.99, 10.31], [3.48, 8.51, 13.34], [6.87, 8.38, 4.87], [11.01, 0.26, 8.99]], "Se": [[13.9, 13.09, 9.33], [4.09, 0.4, 6.85], [9.49, 11.05, 3.68], [0.21, 6.3, 13.74], [7.39, 1.97, 11.51], [1.43, 1.22, 12.0], [8.54, 8.73, 12.95], [12.0, 7.23, 10.56], [9.52, 12.2, 14.02], [12.5, 13.21, 12.96], [2.66, 6.93, 9.1], [10.32, 3.64, 3.25], [12.22, 9.51, 13.21], [12.99, 2.84, 0.45], [6.18, 5.98, 10.13], [8.29, 0.63, 2.56], [8.29, 0.18, 8.28], [10.51, 5.35, 13.92], [11.85, 8.63, 6.45], [6.42, 10.74, 1.42], [10.33, 3.06, 7.7], [1.32, 0.09, 1.58], [6.09, 13.78, 0.18], [11.88, 13.99, 2.78], [0.36, 13.86, 5.48], [4.49, 8.54, 3.85], [10.5, 11.93, 10.1], [7.17, 12.09, 11.06], [4.35, 1.17, 3.4], [3.05, 11.99, 4.08], [7.94, 5.91, 6.79], [5.62, 5.06, 3.83], [8.4, 7.48, 2.6], [2.79, 3.72, 1.2], [13.88, 5.7, 7.45], [5.06, 9.16, 11.45], [1.59, 8.87, 6.03], [10.66, 12.7, 6.39], [13.13, 5.68, 3.41], [6.64, 3.42, 0.86], [4.49, 3.78, 7.35], [3.42, 3.8, 11.09], [1.41, 11.17, 12.26], [5.49, 9.13, 7.36], [1.92, 5.07, 4.87], [0.88, 2.35, 8.48], [3.63, 12.02, 9.58], [6.33, 12.47, 5.3], [8.84, 8.7, 9.23], [9.33, 5.17, 10.43], [0.56, 8.97, 2.08], [11.14, 1.73, 11.2], [13.01, 2.72, 5.85], [7.42, 2.45, 5.42], [5.35, 6.91, 0.3]]}}, "density": {"method": "The volume that VASP's r²SCAN+rVV10 gave after the learned potential's quench.", "known_error": "It was about 4% under the measured density in 32 chalcogenide glasses and films.", "g_per_cm3": 4.89}, "thermal_conductivity": {"method": "Calculated by the harmonic theory of Allen and Feldman, in r²SCAN+rVV10 without spin, by our plane-wave PAW DFT code. That relaxed the cell's atoms again at its volume, to 0.003 eV/Å, and found its force constants by perturbation theory, at 420 eV and Γ. They were interpolated to 4×4×4 wavevectors, with the long-ranged forces of the Born charges. A mode's diffusivity sums its couplings to the others by the heat flux, and we gave that sum's delta function a Gaussian's standard deviation of 0.39 meV, which is four spacings of the lower half of the modes. The modes have Bose–Einstein statistics, and the structure is frozen at every temperature. Anharmonicity, the long free paths of sound waves, any electrons' heat and a film's interfaces are left out.", "known_error": "It usually reads low, and it failed its check on changes. For about 35 chalcogenide glasses and films at room temperature, it gave a median of about 0.75 of the measured value, and 0.6 to 1.15 for eight in ten. Most bulk selenides read about 0.7, as did Ge₂Sb₂Te₅, the best-measured film, while one laboratory's films and two Te-rich glasses mostly read high. It followed the changes among bulk Ge–Ga–Se glasses, but among like tellurides it did worse than assuming none. Other temperatures are unchecked, and many such glasses soften or crystallise below 600 K.", "at_300_k_w_per_m_k": 0.186, "along_x_y_and_z_at_300_k_w_per_m_k": [0.188, 0.197, 0.172], "by_temperature_w_per_m_k": {"100 K": 0.166, "150 K": 0.178, "200 K": 0.182, "250 K": 0.185, "300 K": 0.186, "400 K": 0.187, "500 K": 0.188, "600 K": 0.188}}, "dielectric_response": {"method": "Perturbation theory in r²SCAN+rVV10 by our DFT code, on one shifted k-point, with the ions' part from the harmonic modes at Γ. One soft mode can dominate that part in a cell.", "known_error": "These weren't checked against measurements, and defect levels in a quenched cell's gap can inflate them. In 99 chalcogenide cells the electronic constant was a median 6% above that of a method in VASP, and the static one 9%. In this cell, the program warned that the k-points may be too few for this response.", "electronic_dielectric_constant": 10.9, "static_dielectric_constant": 27.2, "mean_born_charges_e": {"Ga": 2.49, "Ge": 2.19, "Sb": 2.62, "Se": -1.93}}, "run_times": ["r²SCAN+rVV10 relaxation, perturbation theory with a field and Allen–Feldman sums in our DFT code (100 atoms): 3,724 s on 16 vCPUs (AMD EPYC)."]}